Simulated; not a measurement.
{"formula": "CsRb2Cl3", "space_group": "P-3m1", "property": "spin–orbit splittings at the band edges", "method": {"name": "r²SCAN with spin–orbit coupling", "program": "dft", "known_error": "In our tests on 11 semiconductors with no atom heavier than tellurium, r²SCAN's split-off energies were typically 5% under the measured ones (in Carrier and Wei, arXiv:cond-mat/0403409), while its gaps are usually too narrow, and its spin splittings have had only one test against measurement (Sakano et al., arXiv:1205.3005)."}, "notes": ["The bands, and so the gap, were made self-consistent with spin–orbit coupling, with no atom moved.", "The crystal has an inversion, which with time reversal keeps every level twofold, so no band's spins are split.", "The remaining notes are on the crystal's structure and ground state.", "The gap of a halide in r²SCAN+rVV10 is typically 25 to 35% too narrow, by our tests."], "caution": "Some of these results are doubtful; see the notes after them.", "values": {"r²SCAN_gap_without_the_coupling_eV": 5.61, "r²SCAN_gap_with_the_coupling_eV": 5.57, "valence_top_at": "Γ", "conduction_bottom_at": "Γ", "valence_spin_splitting_meV": 0, "valence_spin_splitting_coefficient_α_eV_Å": 0, "conduction_spin_splitting_meV": 0, "conduction_spin_splitting_coefficient_α_eV_Å": 0}, "structure": {"cell": {"a": 4.703, "c": 11.615}, "sites": [["Cs", "1a", 0, 0, 0], ["Rb", "2d", "1/3", "2/3", 0.3406], ["Cl", "1b", 0, 0, 0.5], ["Cl", "2d", "1/3", "2/3", 0.8186]], "relaxed_in": "r²SCAN+rVV10", "starting_structure": "a calculated one from the Open Quantum Materials Database"}, "ground_state": {"method": "r²SCAN+rVV10", "program": "dft", "energy_above_hull_meV_per_atom": 19, "magnetic_order": "none"}, "notes_on_the_results": {"notes": ["Without the coupling, the valence edge at Γ has three levels within 13 meV. With it, the second pair of levels there lies 11 meV lower than the first, and the third 148 meV lower. The closest fit to one threefold level has a split-off energy of 142 meV. That doesn't count as a value, since without the coupling another level lies only 267 meV beyond them, and may be among those pairs.", "Without the coupling, the conduction edge isn't a threefold level that lies clear of the other bands, so it gets no split-off energy."]}, "run_times": {"this_property": ["r²SCAN single point, 2 runs (6 atoms): 7 s (50 k-points) and 7 s (243 k-points) on 4 vCPUs (AMD EPYC).", "r²SCAN single point with band energies, 2 runs (6 atoms, 50 k-points): 5 s (bands at 3 k-points) and 10 s (bands at 51 k-points) on 4 vCPUs (AMD EPYC).", "r²SCAN+SOC single point with band energies (6 atoms, 50 k-points, with a search for the band edges over many further k-points): 6 s on 16 vCPUs (AMD EPYC).", "Together these used 3.5 vCPU-minutes."]}}